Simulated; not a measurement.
{"formula": "CoP", "space_group": "Cmc2_1", "property": "relaxed structure and formation energy", "method": {"name": "r²SCAN", "program": "dft", "known_error": "On compounds other than oxides and halides in our tests, it missed measured formation enthalpies by 0.06 eV per atom and volumes by 1.6% on average. Its competing phases and elements may have used any of our builds. Put on one zero, their energies agreed within 0.13 meV per atom in nine of ten, but about one magnetic run in fifty ended in another state."}, "notes": ["A learned potential took the relaxation's first steps, and DFT finished it. No distortion of lower symmetry was looked for, except any that an order of spins or orbitals brings, so the crystal may be unstable against one.", "The hull is built from a list of measured and predicted phases of these elements, in the same method. Most of those were relaxed by a learned potential and then loosely by DFT, which in a few left the potential's cell as it was.", "In our tests the cohesive energies of 22 transition metals missed by 0.4 eV per atom on average, and a compound carries its elements' errors in proportion.", "The states at the Fermi level are averaged over about 0.1 eV.", "A label such as Co1 counts that element's sites, in the structure's order.", "r²SCAN puts the magnetic metals Cr, Fe and Co too low in energy beside many of their compounds, so one that has been made can seem unstable, most of all where that element is among its competing phases. In our tests, the formation energies of CoSb, Co₂P, Zr₂Co, HfCo₂, FeGe, FeSi and Cr₃Si lay about 0.1 to 0.2 eV per atom above measured ones, but those of Pt's alloys with Cr or Fe (CrPt₃, FePt, FePt₃ and Fe₃Pt) lay about as far below."], "structure": {"cell": {"a": 9.756, "b": 5.799, "c": 4.944}, "sites": [["Co", "4a", 0, 0.0408, 0], ["Co", "8b", 0.1395, 0.4438, 0.0316], ["P", "4a", 0, 0.3067, 0.3269], ["P", "8b", 0.1651, 0.1866, 0.7002]], "relaxed_in": "r²SCAN", "before_relaxation": {"source": "a guess, made by putting other elements into another crystal's structure, and relaxing or resizing it with learned potentials", "space_group": "Cmc2_1", "cell": {"a": 9.792, "b": 5.808, "c": 4.919}, "sites": [["Co", "4a", 0, 0.0424, 0], ["Co", "8b", 0.142, 0.4469, 0.0312], ["P", "4a", 0, 0.3084, 0.328], ["P", "8b", 0.165, 0.1854, 0.7037]]}}, "values": {"formation_energy_eV_per_atom": -0.463, "energy_above_hull_meV_per_atom": 42, "cohesive_energy_eV_per_atom": 4.52, "band_gap_eV": 0.0, "states_at_fermi_level_per_eV_per_atom": 0.41, "unenhanced_sommerfeld_coefficient_mJ_per_K2_per_mol_of_atoms": 0.98, "density_g_per_cm3": 6.41, "volume_Å3_per_atom": 11.65, "magnetic_order": "none", "dimensions_of_bonding": 3, "is_polar": true, "nearest_neighbours_Å": {"Co–P": 2.15}, "neighbours": {"Co1": "6 P at 2.19 to 2.35 Å and 4 Co (2 at 2.52 and 2 at 2.71 Å) [CoP₆ octahedron, angles 69 to 102°]", "Co2": "6 P (5 at 2.15 to 2.31 and 1 at 2.88 Å) and 4 Co (2 at 2.56, 1 at 2.71 and 1 at 2.72 Å) [CoP₆ octahedron, uneven bonds, angles 68 to 109°]", "P1": "6 Co (2 at 2.15, 1 at 2.19 and 3 at 2.23 Å) and 2 P at 2.55 Å", "P2": "6 Co (5 at 2.21 to 2.35 and 1 at 2.88 Å) and 1 P at 2.55 Å"}, "lowest_mixture_of_other_formulas": [{"formula": "CoP2", "space_group": "P2_1/c", "share_of_atoms": 0.5, "formation_energy_eV_per_atom": -0.519, "structure_is_from": "the Materials Project"}, {"formula": "Co2P", "space_group": "Fm-3m", "share_of_atoms": 0.5, "formation_energy_eV_per_atom": -0.455, "structure_is_by_analogy": true}], "energy_above_that_mixture_meV_per_atom": 24}, "measured": ["Measured on CoP (MnP type, Pnma): density 6.24 g/cm³.", "Measured on CoP (Pnma): density 6.402 g/cm³ (x-ray).", "Measured on CoP (Pnma): formation enthalpy -125.6 kJ/mol (298 K, relative to white phosphorus).", "Measured on CoP (Pnma): formation enthalpy -146 kJ/mol (298 K).", "Measured on CoP (Pnma): formation enthalpy -35 kcal/mol, or -0.759 eV/atom (298 K).", "Measured on CoP (Pnma): volume 11.66 Å³/atom (diffraction)."], "notes_on_the_results": {"notes": ["Through its 6 P, each Co shares faces with 2 Co, edges with 6 Co, and corners with 12 Co (Co–P–Co 115 to 141°).", "The formation energy is relative to ferromagnetic fcc Co (lower in r²SCAN than its usual form) and black P (measured enthalpies usually start from red P or else from white P, which lies higher).", "The crystal lies 42 meV per atom above another structure of this formula, a measured one (COD 9008928) in space group Pnma. That structure has a formation energy of −0.505 eV per atom and 11.3 Å³ per atom, and is listed with 8 atoms in its primitive cell. On its own mesh of k-points, that structure's gap is zero in r²SCAN (a full calculation may find another magnetic order, and a gap that differs by about 1 eV).", "The Co₂P in the mixture lies 50 meV per atom below a measured form, which is in space group Pnma (COD 9009202).", "The relaxed crystal is itself among the listed phases, one built by analogy.", "No lower state came from starting with parallel or opposed spins. The first, coarse run had moments, which died in the relaxation."]}, "run_times": {"relaxation_and_ground_state": ["The learned potential PET-OMat, first guess at the structure, which DFT may not use (12 atoms): 10 s on 4 vCPUs (AMD EPYC).", "r²SCAN single point, 7 runs (12 atoms): from 10 s (300 k-points, light settings) to 33 s (300 k-points, spin-polarised, light settings) on 4 vCPUs (AMD EPYC), summing to 2.5 min.", "r²SCAN single point, 5 runs (spin-polarised, light settings): from 14 s to 22 s (both of those: 12 atoms, 300 k-points) on 16 vCPUs (AMD EPYC), summing to 92 s.", "r²SCAN relaxation, 2 runs (12 atoms, 256 k-points, spin-polarised, 7 steps): 40 to 41 s each on 16 vCPUs (AMD EPYC).", "r²SCAN single point with band energies (12 atoms, 300 k-points, bands at 274 k-points): 19 s on 16 vCPUs (AMD EPYC).", "Together these used 62 vCPU-minutes."]}}